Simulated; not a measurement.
{"film": "amorphous InGaZnO₄ (cooled at 3 K/ps)", "defect": "an oxygen vacancy", "method": "Plane-wave PAW DFT in VASP 6.6.1, with the potentials In_d, Ga_d_GW, Zn, O and H, at 450 eV, in a periodic amorphous cell of about 72 metal atoms, made self-consistent at the one k-point (¼, ¼, ¼). Each run begins with a rough one in PBEsol, which in a charged cell gives a BRMIX warning, as it starts from neutral atoms. Every run is a single point at a structure that r²SCAN relaxed in our DFT code, in a cell that a learned potential had quenched. A defect's structure is a minimum from a search about one site. It needn't be the lowest there, nor its charge the stable one. The cell has one defect for about 100 O, and a uniform background cancels any charge. Its O are matched to the perfect film's by the least movement, which also names any vacant site, and a distance from the defect is from the nearest of that site and its H. r²SCAN and LAK are meta-GGAs, and HSE06 is a screened hybrid. A shift is a core electron's binding energy, as XPS sees it, less its element's mean in the perfect cell. An initial-state shift has no hole, and is that of the depth of r²SCAN's 1s level, for the metals too. A shift with the hole comes from the cost in total energy of taking an electron from one atom's O 1s, In 3d, Ga 2p or Zn 2p shell and out of the cell, while the valence electrons relax, without spin, and the atoms and the other core electrons are held. That cost less the 1s level's depth is set against its mean over eight O, or two atoms of that metal, drawn at random from the perfect cell, and the difference is added to the initial-state shift. A defect's cell is aligned with the perfect one on the levels of the half of the atoms that lie furthest from the defect. The atoms described are any hydroxyl's O, the nearest metal to any H on metal and, where electrons are trapped, the nearby metal or pair of metals whose spheres gain most s electrons in r²SCAN. Beside an H, those must also match the metals that hold the electrons in our DFT code. If that leaves no O or no metal, the most changed one is added, which is that within 4 Å whose 1s level the defect moves most, up or down. In, Ga and Zn count as bonded to O within 2.65, 2.35 and 2.5 Å, and to H within 2.45, 2.2 and 2.25, and H to O within 1.3.", "film's_making": "The film is modelled by 8 cubic, periodic and stoichiometric cells of 168 atoms, with no surface and no hydrogen of their own. A learned potential cooled each from a melt, at 3 K/ps from 1,900 to 700 K, at no pressure. r²SCAN relaxed the cells to zero pressure, though a cube keeps a shear stress of about 1 GPa, and aged them: it put a vacancy (neutral, and +2) or a proton at each O, or a hydride beside each metal atom, relaxed, undid that and relaxed again, and kept any form that was over 0.04 eV lower with no O–O or metal–metal bond. A wider search can still find lower ones. A sputtered or ALD film isn't made so, and its structure may differ.", "known_errors": "An initial-state shift can have the wrong sign beside a defect: in our first 450 or so defects, r²SCAN's hole added 0.4 to 1.0 eV at a hydroxyl, and took 0.3 to 1.0 eV from a metal with trapped electrons, 0.2 ± 0.1 from a hydride's metal and 0.1 ± 0.2 from an O beside a vacancy. Beside a charged defect that was alone, with no free carriers, the shifts would be roughly 0.2 eV higher for each positive charge and lower for each negative one, which can be 100% of them, and that isn't added. The few drawn atoms leave the zero of the shifts with a hole unsure by about 0.04 eV, or 8% of a shift of 0.5 eV. In five defects' cells, a cutoff of 600 eV or four k-points moved r²SCAN's shifts by at most 0.01 eV, or 2% of their mean size. Between gases, such shifts were within about 5% of those of PySCF with all electrons, though each metal had only two or three gases. No larger cell was tried, and no second code has repeated a film.", "lab_check": "Against hydroxyls' measured O 1s shifts in eight crystalline hydroxides and oxyhydroxides, r²SCAN's were 14% (0.16 eV) off on average, mostly too small, which passes our bar of 25%. LAK's and HSE06's were 12% off. In amorphous InGaZnO₄, ZnGa₂O₄ and ZnAl₂O₄, seven separations of O 1s from a metal's line, less the same in that metal's own oxide, were 92% (0.23 eV) off in r²SCAN, which misses that bar, though the sources themselves scatter by 0.1 to 0.3 eV. The shifts of metal–metal bonds in GaSe and InSe had the right sign and were 33% too small, but are too few for a test. No shift at a vacancy or a hydride was checked.", "series": "XPS shifts: oxygen vacancies in amorphous InGaZnO₄ (cooled at 3 K/ps)", "cell": {"name": "cell 7, site 105", "atoms_with_no_defect": "In24 Ga24 Zn24 O96", "side_Å": 12.9, "film's_density_g/cm³": 5.88}, "charge": "+2", "metals_about_the_vacant_site_in_the_perfect_film": "InGaZn", "atoms_within_4_Å_of_the_defect_or_described_below,_by_their_numbers_in_this_cell,_xyz_in_Å": "the vacant site: 0.00 0.00 0.00; Zn 60: 0.51 -1.34 1.63; Ga 41: 1.72 -0.38 -1.75; O 76: -0.07 0.15 2.62; O 107: -2.09 1.60 0.15; In 1: -0.85 1.97 1.67; O 78: 0.93 2.58 0.58; O 155: 0.53 -2.80 0.40; O 130: 1.15 1.19 -2.36; O 91: 2.95 -0.51 -0.52; O 126: -2.19 -1.73 -1.23; O 77: 0.83 -1.71 -2.48; Ga 32: 1.35 2.62 -1.20; In 22: -3.33 0.04 -0.75; O 106: 2.54 -1.44 1.94; Zn 55: 3.33 0.44 1.15; In 2: -0.35 -3.23 -1.51; O 72: -1.61 -2.29 2.49", "about_this_form": ["A wider search in r²SCAN has since found a lower form at this site and charge."], "atoms": [{"line": "O 1s of atom 91", "is": "the most changed O within 4 Å", "neighbours_(and_how_many_O_each_metal_has)": "Ga at 1.74 Å (3 O), Zn at 1.95 Å (4 O), Zn at 2.00 Å (4 O)", "from_the_defect_Å": 3.03, "in_the_perfect_film": "Ga at 1.82 Å (4 O), Zn at 1.90 Å (4 O), Zn at 1.94 Å (4 O)", "moved_from_there_Å": 0.13, "initial-state_shift_in_r²SCAN_eV": 0.42, "of_which_the_change_from_the_perfect_film_eV": 0.86, "shift_with_the_hole_eV": {"r²SCAN": 0.48, "LAK": 0.47, "HSE06": 0.5}}, {"line": "Ga 2p of atom 41", "is": "the most changed metal within 4 Å", "neighbours": "O at 1.74, 1.76 and 1.78 Å; nearest metal Ga at 3.07 Å", "from_the_defect_Å": 2.49, "in_the_perfect_film": "O at 1.81, 1.82, 1.84 and 1.84 Å; nearest metal Ga at 2.97 Å", "moved_from_there_Å": 0.66, "initial-state_shift_in_r²SCAN_eV": 0.94, "of_which_the_change_from_the_perfect_film_eV": 1.44, "shift_with_the_hole_eV": {"r²SCAN": 0.94, "LAK": 0.91, "HSE06": 1.06}}], "other_atoms_within_4_Å": {"columns": "the atom (and its neighbours), its distance from the defect in Å, its initial-state shift in r²SCAN, and the change in that from the perfect film, in eV", "rows": ["Zn 60 (4 O) 2.17 1.06 1.07", "O 76 (In2Zn2) 2.63 0.57 0.60", "O 107 (In3, was In3Ga) 2.63 0.22 -0.10", "In 1 (5 O) 2.72 0.34 0.39", "O 78 (In2Ga) 2.80 0.11 0.07", "O 155 (InZn3) 2.88 0.60 0.38", "O 130 (Ga2Zn) 2.88 0.71 0.60", "O 126 (In3Ga) 3.05 0.43 0.13", "O 77 (In2Ga) 3.13 0.53 0.62", "Ga 32 (4 O) 3.18 0.12 0.15", "In 22 (5 O) 3.42 0.37 -0.22", "O 106 (GaZn3) 3.51 0.25 0.23", "Zn 55 (4 O) 3.55 0.40 0.12", "In 2 (6 O) 3.59 0.64 0.16", "O 72 (GaZn3, was GaZn2) 3.75 0.02 0.18"]}, "initial-state_shifts_in_r²SCAN_of_the_cell's_95_O": {"mean_change_from_the_perfect_film_of_the_10_within_4_Å_eV": 0.36, "greatest_eV": {"here": 0.94, "at_the_same_sites_in_the_perfect_film": 0.86}, "number_over_+0.8_eV": {"here": 2, "at_the_same_sites_in_the_perfect_film": 2}}, "rough_addition_to_the_shifts_beside_the_defect_if_it_were_alone,_with_no_background_or_free_carriers,_as_a_point_charge_in_the_film's_calculated_static_permittivity_eV": 0.41, "mean_seconds_for_one_hole_on_16_vCPUs,_with_the_last_two_starting_from_r²SCAN's_orbitals": {"the start in PBEsol": 250, "r²SCAN": 414, "LAK": 396, "HSE06": 2551}, "run_times": ["r²SCAN ground state, with core levels and field gradients, in VASP, 2 runs (167 to 168 atoms): 665 to 1,044 s each on 16 vCPUs (AMD EPYC, Intel Xeon).", "single points with a core hole in r²SCAN, then LAK, then HSE06, in VASP, 2 runs (167 atoms): 3,475 to 3,751 s each on 16 vCPUs (AMD EPYC).", "LAK ground state, with core levels and field gradients, in VASP (167 atoms): 574 s on 16 vCPUs (AMD EPYC).", "HSE06 ground state, with core levels and field gradients, in VASP (167 atoms): 3,725 s on 16 vCPUs (AMD EPYC)."]}